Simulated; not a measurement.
{"formula": "DyCr2Ge2", "space_group": "I4/mmm", "property": "electric field gradients and quadrupole couplings", "method": {"name": "r²SCAN", "program": "our DFT code", "known_error": "In our tests on 74 crystals, none a known magnet or with a U, 83 quadrupole couplings lay typically 10% from the measured ones, but small ones can be far off, and in four salts with nearly degenerate d orbitals Fe's Mössbauer splittings were mostly 1.6 to 3 times too large."}, "notes": ["The gradients are for atoms at rest. Vzz is the tensor's principal value of largest size. A coupling is the size of eQVzz/h, for the isotope's tabulated quadrupole moment Q (Stone, IAEA, INDC(NDS)-0833, 2021).", "The gradients are those of the magnetic state, whose order, uneven filling of the orbitals or slight distortion can give a site a gradient or an asymmetry that the structure's symmetry forbids. Where it makes a site's atoms differ, the largest is given. An NQR line leaves out the hyperfine field of that order, which would split it.", "In our tests on five metals of lanthanides with 4f in the core, each relaxed in both codes, our DFT code's and VASP's gradients at atoms other than the lanthanide and Pt differed by up to a quarter, and small ones and their asymmetries by more.", "Any hyperfine field from the 4f moments of Dy is left out.", "The remaining notes are on the crystal's structure and ground state.", "Dy is calculated as trivalent, with its 4f electrons held in the core, so their moment and levels are left out. Its PAW file is pslibrary's, regenerated with an added f projector that was set by agreement with VASP.", "r²SCAN can give a metal moments that are too large, or that the real one lacks, and can choose the wrong order.", "r²SCAN's large moments on Cr made several metals' volumes over 5% too large in our tests."], "caution": "Some of these results are doubtful; see the notes after them.", "structure": {"cell": {"a": 4.034, "c": 11.024}, "sites": [["Dy", "2a", 0, 0, 0], ["Cr", "4d", 0, 0.5, 0.25], ["Ge", "4e", 0, 0, 0.3882]], "relaxed_in": "r²SCAN", "starting_structure": "a calculated one from the Materials Project"}, "values": {"sites": {"Dy": {"Vzz_1e21_V_per_m2": null}, "Cr": {"Vzz_1e21_V_per_m2": 1.87, "asymmetry": 0.0, "Vzz_axis": "along c", "isotope": "53Cr", "quadrupole_coupling_size_MHz": 6.77, "highest_NQR_line_MHz": 3.38}, "Ge": {"Vzz_1e21_V_per_m2": 7.61, "asymmetry": 0.0, "isotope": "73Ge", "quadrupole_coupling_size_MHz": 36.0, "highest_NQR_line_MHz": 6.01}}}, "ground_state": {"method": "r²SCAN", "program": "our DFT code", "energy_above_hull_meV_per_atom": 0, "magnetic_order_without_4f_moments": "antiferromagnetic"}, "notes_on_the_results": {"notes": ["In 10²¹ V/m², Vzz comes out as −3.59 (asymmetry 0.00) at Dy. That isn't given as a value, since the 4f electrons are frozen as a round shell, which leaves out their own gradient.", "By Löwdin's projections, Cr's d orbitals hold 5.01 electrons, and dxy + dx²−y² − (dxz + dyz)/2 − dz² is +0.08, with z along the axis of Vzz. These counts move charge from anions to cations, so they compare only between sites with like neighbours, and to about 0.03 electron. A positive imbalance makes Vzz more positive, but uneven p orbitals, which aren't counted, often outweigh it.", "At Ge, a coarser mesh of k-points may change the gradient by up to a quarter, or by 0.04 × 10²¹ V/m² where it is small."]}, "run_times": {"this_property": ["Our DFT code, r²SCAN single point with electric field gradients (5 atoms, 4,608 k-points, spin-polarised): 45 s on 16 vCPUs (AMD EPYC).", "Our DFT code, r²SCAN single point with electric field gradients (5 atoms, 2,048 k-points, spin-polarised): 90 s on 4 vCPUs (AMD EPYC).", "Our DFT code, r²SCAN single point (5 atoms, 972 k-points, spin-polarised): 63 s on 4 vCPUs (AMD EPYC).", "Together these used 22 vCPU-minutes."]}}